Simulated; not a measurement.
{"property": "capture of carriers at a defect's level", "host": "wurtzite ZnO", "formula": "ZnO", "space_group": "P6_3mc", "defect": "Al on a site of Zn next to a vacancy of O", "symbol": "Al_Zn–v_O", "level": "(+3/+2)", "series": ["Capture at the levels of Al_Zn–v_O in wurtzite ZnO", "Capture at the (+3/+2) level of Al_Zn in wurtzite ZnO, alone and with a neighbouring defect", "Capture at the (+3/+2) level of v_O in wurtzite ZnO, alone and with a neighbouring defect"], "method": "Every value is calculated by DFT, and not measured, in our plane-wave PAW DFT code. Each is under its method's name: the screened hybrid HSE06; DD-r²SCAN, which is r²SCAN with a share of 1/ε∞ = 0.229 of unscreened exact exchange; the middle-range hybrid HISS; or plain r²SCAN, whose gap is too narrow. The cell has 140 sites, on r²SCAN's lattice, with one mean-value k-point and smooth cutoffs centred on 510 eV (HSE06 and HISS) and 540 eV (DD-r²SCAN and r²SCAN). Each charge's start came from a search of many sites, shapes and spins in r²SCAN and HSE06, on an earlier build. HSE06 relaxed those starts. To find two states that a downhill path joins, one charge's structure is then given the other charge and relaxed. Each method relaxed both states at those spins, and followed each along the line through the minima, with closed shells kept unpolarised. Lower electronic states were searched for at both minima's structures, and not at the other points. The points take a looser SCF tolerance than the default, which moved a test's energy by under 0.2 meV. Where the carrier leaves its orbital on the defect, the difference of the two curves is extended as a straight line. Levels have Kumagai and Oba's correction (Phys. Rev. B 89, 195205), and count from that method's own band edges. The ions beyond the cell are added, as a second vibration that a point charge displaces, to the relaxation energies, Huang–Rhys factors, light, barriers and cross-sections. Cross-sections follow Alkauskas, Yan and Van de Walle (Phys. Rev. B 90, 075202), on each method's anharmonic curves. All take HSE06's electron–phonon coupling with the bands within 26 meV of the edge, uncorrected for the cell's charge, and a point charge's Sommerfeld factor at HSE06's harmonic mean mass. That analysis is by our own code. There is no spin–orbit coupling, dispersion term, vibrational entropy or narrowing of the gap by vibrations.", "lab_check": {"result": "This kind missed most of the marks that were set before it was compared with measurements. Only its levels passed. The figures are HSE06's, mostly for Si, Ge and GaN, and no gate oxide or silicon nitride was checked.", "levels": "Passed in HSE06 and DD-r²SCAN, and missed in the other two. 55 of 57 were found, and missed by 0.13 eV on average (10% of the gap), and by up to 0.67. DD-r²SCAN's missed by 0.13, HISS's by 0.18 and r²SCAN's by 0.28. Differences within a host missed by 0.14 eV, which is 90% of their mean size, though those over 0.2 eV had the right sign in 93% of pairs. The only three in oxides (Ga₂O₃ and ZnO) were all about 0.4 eV too shallow (34 to 71% of their depth). HSE06's gaps of GaN and AlN are 8% too narrow, and the other hybrids' 5 to 16% too wide. Oxides' gaps may be further off.", "relaxation_energies": "Missed. 20 were too large by 0.17 eV on average (53% of the measured mean), as an offset and not a factor, and the other hybrids' were larger still. In GaN about 0.07 eV of that comes from how the measured ones are defined. Changes within a host were good to 28%, and those over 0.1 eV had the right sign in 96% of pairs. Ten phonon energies were 37% too low, largely as they leave out the ions beyond the cell.", "light": "Missed. All 16 energies were too low, by 0.45 eV on average (17%; DD-r²SCAN's missed by 12% and HISS's by 11%) and by up to 1.3 in ZnO, though changes over 0.2 eV within a host all had the right sign. Ten widths in GaN were within 11% on average, but their order was unreliable.", "cross_sections": "Missed badly. 30 of 44 got a value. The 16 that release under three times their relaxation energy were off by a median factor of 10, and by up to 10⁵. The other 14 were off by a median factor of about 6,000, and by up to 10¹⁰ or more, nearly all too low, as were all 7 at attractive centres.", "barriers": "Missed. The cross-sections' own had a value for only 11, which missed by 0.02 eV on average, or as much as their size. Of the 16 classical barriers on the curves, 8 were under 0.1 eV, and the rest were 0.12 to 2.3 eV. So a high barrier or a small cross-section here doesn't show that the real capture is slow."}, "known_error": "A random sample, of 69 levels of 25 defects, was repeated in HSE06 in a cell about twice as large, at one k-point. In gaps over 2 eV the levels moved by 0.3% of the gap on average, the relaxation energies by 1.5% of their mean and the barriers by 5% of theirs. In narrower gaps those were 1.3%, 7% and 27%, the last mostly in a few cases. Cross-sections typically moved under twofold, but at worst by over 10⁵ (in Ge). By the later, fuller set of those repeats, about one in nine distances between the minima, and one in seven Huang–Rhys factors, moved by 10% or more. Searching 26 crossings in all coordinates changed their barriers by about 20% of their mean, and lowered 5 by over 0.1 eV. In a small cell, VASP's HSE06 repeated 172 sums of the two relaxation energies to 0.3% of their mean in the wider gaps, and to 0.5% in the narrower. In one more it ended in another electronic state, and was 55% higher. A barrier that rests on an extended curve is rough. Searching 61 defects again, with three times the random moves, found a lower state at 7 of their 183 stable charges (4%).", "definitions": "Q is the mass-weighted distance along the straight line from the higher charge's minimum (x = 0) to the lower's (x = 1). A charge's relaxation energy is its energy at the other's structure above its own minimum. Its phonon energy is from the cell's curvature along Q about that minimum, and its Huang–Rhys factor counts the phonons in its relaxation. A barrier on the curves is the least classical energy at which the two states meet, with the carrier at its band's edge. Tunnelling or a crossing off the line can make a real activation energy far lower, and a repulsive centre's field adds to it. Marcus's is (released − λ)²/4λ, for the mean relaxation energy λ, where the two are within twofold. A capture is inverted if it releases more than the final charge's relaxation energy. Light's energies are vertical ones, between the level and that band's edge. They're given where they lie in the gap and both charges keep the carrier on the defect, and don't show that it glows. A width is at half height, for a Gaussian. It takes one vibration along the line for all those in the cell, and so is narrower than they would give wherever soft and stiff ones both take part. A cross-section is for direct capture by many phonons alone, into one final structure, and is the coefficient over √(3kT/m), with the density-of-states mass. It leaves out capture through excited or hydrogen-like states, other vibrations, Auger capture and light, so a real one can be far larger. The carrier is taken to be in its band, though many oxides trap holes by themselves. A host's atom between the sites, with an empty site beside it, has sometimes just swung aside by about 1 Å, with its bonds whole. A small v is a vacancy.", "notes_with_values_in_HSE06_unless_they_name_another_method": ["Some of these results are doubtful; see the notes after them."], "band_gap_eV": {"HSE06": 2.54, "DD-r²SCAN": 3.35, "HISS": 3.46, "r²SCAN": 1.26}, "level_above_valence_band_eV": {"HSE06": 1.86, "DD-r²SCAN": 2.33, "HISS": 2.51, "r²SCAN": 0.9}, "distance_between_the_minima_u½Å": {"HSE06": 6.09, "DD-r²SCAN": 6.04, "HISS": 5.84, "r²SCAN": 6.54}, "longest_move_of_an_atom_Å": {"HSE06": 0.41, "DD-r²SCAN": 0.41, "HISS": 0.4, "r²SCAN": 0.44}, "part_of_each_relaxation_energy_from_ions_beyond_the_cell_eV": 0.21, "states": [{"charge": 3, "net_spin_μB": 0, "structure_in_HSE06": "One Al lies 0.92 Å from a 4-fold site of Zn, with 4 O at 1.76 to 1.84 Å and 3 Zn at 2.71 to 2.72 Å. A 4-fold site of O is empty, 2.90 Å from the Al. Of the host's other atoms, these have drawn apart: O–Zn from 1.98 to 2.64 Å.", "relaxation_energy_eV": {"HSE06": 1.27, "DD-r²SCAN": 1.31, "HISS": 1.38, "r²SCAN": 1.14}, "phonon_energy_meV": {"HSE06": 15, "DD-r²SCAN": 15, "HISS": 16, "r²SCAN": 14}, "Huang_Rhys_factor": {"HSE06": 74.0, "DD-r²SCAN": 76.0, "HISS": 76.0, "r²SCAN": 72.0}}, {"charge": 2, "net_spin_μB": 1, "structure_in_HSE06": "One Al lies 0.91 Å from a 4-fold site of Zn, with 4 O at 1.76 to 1.86 Å and 3 Zn at 2.72 Å. A 4-fold site of O is empty, 2.89 Å from the Al. Of the host's other atoms, these have drawn apart: O–Zn from 1.98 to 2.66 Å.", "relaxation_is_a_rough_one_from_an_extended_curve_in": "HSE06, DD-r²SCAN, HISS and r²SCAN", "relaxation_energy_eV": {"HSE06": 0.96, "DD-r²SCAN": 1.04, "HISS": 1.13, "r²SCAN": 1.03}, "phonon_energy_meV": {"HSE06": 15, "DD-r²SCAN": 16, "HISS": 17, "r²SCAN": 13}, "Huang_Rhys_factor": {"HSE06": 52.0, "DD-r²SCAN": 55.0, "HISS": 57.0, "r²SCAN": 65.0}}], "electron_capture": {"reaction": "Al_Zn–v_O(+3) + e⁻ → Al_Zn–v_O(+2)", "centre": "attractive", "energy_released_eV": {"HSE06": 0.69, "DD-r²SCAN": 1.01, "HISS": 0.95, "r²SCAN": 0.36}, "barrier_rests_on_an_extended_curve_in": "HSE06, DD-r²SCAN, HISS and r²SCAN", "barrier_on_the_curves_eV": {"HSE06": 0.02, "DD-r²SCAN": 0.0, "HISS": 0.01}, "Marcus's_barrier_eV": {"HSE06": 0.04, "DD-r²SCAN": 0.01, "HISS": 0.02, "r²SCAN": 0.12}, "absorbed_light_that_frees_the_carrier_eV": {"HSE06": 1.95, "DD-r²SCAN": 2.33, "HISS": 2.33}, "doubts_on_the_cross_section": "A value over 1.7e-13 cm² passes what s-wave scattering allows at 300 K, so it only shows that the capture is very fast.", "direct_multiphonon_cross_section_at_300_K_cm²": {"HSE06": 1.2e-11, "DD-r²SCAN": 2.8e-11, "HISS": 1.7e-11, "r²SCAN": 3.2e-13}, "its_range_among_the_hybrids_in_decades": 0.4, "in_HSE06": {"coupling_eV_per_u½Å": 0.16, "coupling_taken_at": "Al_Zn–v_O(+2)", "Sommerfeld_factor_at_300_K": 27.0, "coefficient_at_300_K_cm³_per_s": 0.00028, "cross_section_cm²": {"150 K": 2.1e-11, "450 K": 8e-12}, "its_activation_energy_near_300_K_eV": -0.02}}, "hole_capture": {"reaction": "Al_Zn–v_O(+2) + h⁺ → Al_Zn–v_O(+3)", "centre": "repulsive", "energy_released_eV": {"HSE06": 1.86, "DD-r²SCAN": 2.33, "HISS": 2.51, "r²SCAN": 0.9}, "barrier_on_the_curves_eV": {"HSE06": 0.07, "r²SCAN": 0.01}, "Marcus's_barrier_eV": {"HSE06": 0.12, "DD-r²SCAN": 0.28, "HISS": 0.32, "r²SCAN": 0.01}, "emitted_light_eV": {"HSE06": 0.59, "DD-r²SCAN": 1.02, "HISS": 1.13}, "its_width_at_0_K_eV": {"HSE06": 0.42, "DD-r²SCAN": 0.43, "HISS": 0.45}, "doubts_on_the_cross_section": "The coupling along the line is very weak, as it is where symmetry forbids it, so other vibrations, or a band just past the edge, may carry the capture. A point charge overstates the repulsion of so heavy or weakly screened a carrier.", "direct_multiphonon_cross_section_at_300_K_cm²": {"HSE06": "under 1e-24", "DD-r²SCAN": "under 1e-24", "HISS": "under 1e-24"}, "in_HSE06": {"coupling_eV_per_u½Å": 0.0006, "coupling_taken_at": "Al_Zn–v_O(+2)", "Sommerfeld_factor_at_300_K": 7.1e-06}}, "agreement_between_methods": {"the_level_lies": {"in the gap's upper half": "HSE06, DD-r²SCAN, HISS and r²SCAN"}, "the_lower_barrier_on_the_curves_is": {"neither, within 0.05 eV or both too high": "HSE06", "the electron's": "DD-r²SCAN and HISS", "the hole's": "r²SCAN"}, "the_electron's_capture_is": {"not inverted": "HSE06, DD-r²SCAN, HISS and r²SCAN"}, "the_hole's_capture_is": {"inverted": "HSE06, DD-r²SCAN and HISS", "not inverted": "r²SCAN"}, "range_of_λ_among_the_hybrids_as_percent_of_its_mean": 12}, "atoms_in_HSE06": {"orbital_that_takes_the_carrier": "By Löwdin's projections at x = 0.5 and one k-point, which can make like atoms differ, it has 14% on Zn1 (mostly s), 14% on Zn2 (mostly s) and 14% on Zn3 (mostly s), and 13% on the half of the atoms that is furthest from the defect.", "bonds_and_near_distances_that_change_most_Å_from_+3_to_+2": ["Zn3–Zn1 3.969 → 3.270", "Zn3–Zn2 3.968 → 3.270", "Zn2–Zn1 3.941 → 3.252", "O8–Zn1 1.882 → 1.939", "O7–Zn2 1.882 → 1.939", "O5–Zn2 1.883 → 1.940", "Zn1–O6 1.883 → 1.940", "Zn3–O10 1.883 → 1.939", "Zn3–O9 1.883 → 1.939"], "shortest_distances_between_a_vacancy's_neighbours_Å": ["Zn–Zn 3.94 → 3.25 (3.24 in the perfect crystal)", "Zn–Zn 3.97 → 3.27 (3.24 in the perfect crystal)", "Zn–Zn 3.97 → 3.27 (3.24 in the perfect crystal)", "Zn–Al 4.33 → 4.03 (3.21 in the perfect crystal)", "Zn–Al 4.33 → 4.03 (3.21 in the perfect crystal)", "Zn–Al 4.35 → 4.05 (3.21 in the perfect crystal)"], "columns": "atom | place at x = 0, in Å from the defect's middle | move to x = 1, in Å | moments at x = 0 and 1, in μB | Bader charges likewise", "nearest_atoms": ["Al1 | 0.00 0.00 -1.45 | 0.00 0.00 0.02 | 0.00 0.03 | 2.55 2.55", "O1 | -1.50 -0.87 -1.14 | -0.01 0.00 -0.02 | 0.00 0.01 | -1.49 -1.49", "O2 | 1.50 -0.87 -1.14 | 0.01 0.00 -0.02 | 0.00 0.01 | -1.49 -1.49", "O3 | 0.00 1.73 -1.14 | 0.00 0.01 -0.01 | 0.00 0.01 | -1.49 -1.49", "O4 | 0.00 0.00 -3.29 | 0.00 0.00 0.01 | 0.00 0.00 | -1.46 -1.46", "Zn1 | -1.97 -1.15 2.23 | 0.34 0.20 -0.09 | 0.00 0.18 | 1.26 1.08", "Zn2 | 1.97 -1.15 2.23 | -0.34 0.20 -0.09 | 0.00 0.18 | 1.26 1.08", "Zn3 | 0.00 2.29 2.24 | 0.00 -0.40 -0.10 | 0.00 0.18 | 1.26 1.08", "O5 | 3.23 0.01 1.44 | -0.05 -0.01 0.01 | 0.00 0.02 | -1.29 -1.30", "O6 | -3.23 0.01 1.44 | 0.05 -0.01 0.01 | 0.00 0.02 | -1.29 -1.30", "O7 | 1.61 -2.82 1.43 | -0.01 0.06 0.02 | 0.00 0.02 | -1.29 -1.29", "O8 | -1.61 -2.82 1.43 | 0.01 0.06 0.02 | 0.00 0.02 | -1.29 -1.29", "O9 | -1.62 2.81 1.44 | 0.04 -0.04 0.02 | 0.00 0.02 | -1.29 -1.30", "O10 | 1.62 2.81 1.44 | -0.04 -0.04 0.02 | 0.00 0.02 | -1.29 -1.29"]}, "curves_in_HSE06": {"columns": "x | Q in u½Å | the cell's energy in eV above its own minimum, of Al_Zn–v_O(+3) | of Al_Zn–v_O(+2). Brackets mark a point that the curve leaves out, as one charge's electrons are changing their state there or before it, and a dash one that wasn't obtained.", "points": ["-1.62 | -9.87 | 2.612 | (3.024)", "-1.20 | -7.32 | 1.411 | (1.863)", "-0.79 | -4.81 | 0.602 | (1.079)", "-0.37 | -2.27 | 0.135 | (0.613)", "0.00 | 0.00 | 0.000 | (0.418)", "0.25 | 1.52 | 0.062 | (0.326)", "0.50 | 3.04 | 0.254 | 0.192", "0.75 | 4.57 | 0.585 | 0.058", "1.00 | 6.09 | 1.060 | 0.000", "1.40 | 8.55 | 2.131 | 0.203", "1.68 | 10.23 | 3.047 | 0.626", "1.99 | 12.09 | (4.175) | 1.429", "2.28 | 13.90 | – | 2.648"]}, "host_crystal": {"primitive_cell_Å": ["3.2354 0.0000 0.0000", "-1.6177 2.8020 0.0000", "0.0000 0.0000 5.2115"], "supercell_matrix": [[2, 4, -1], [1, -3, -1], [-4, -3, -1]], "nearest_image_Å": 12.4, "means_over_directions_in_r²SCAN": {"optical_permittivity": 4.36, "static_permittivity": 9.08, "mean_longitudinal_optical_phonon_meV": 70}, "masses_of_one_band_and_valley_in_HSE06": {"electron": {"density_of_states": 0.25, "harmonic_mean": 0.25}, "hole": {"density_of_states": 1.7, "harmonic_mean": 0.7}}}, "notes_on_the_results": {"notes_with_values_in_HSE06_unless_they_name_another_method": ["Al_Zn–v_O(+2) is never the lowest charge (a negative U), by at least 0.21 eV: +3 and +1 are equal at 1.65 eV from the valence band's edge.", "In the search for starts this pair at +3 and +2 lay above its separated parts at every Fermi level, so there it isn't bound, and would last only while they can't move.", "In r²SCAN the curves leave out one or more points at or between the minima, from where the energy or slope breaks from their trend, so barriers beyond that are less sure."]}, "run_times": ["HSE06 relaxation and search for lower electronic states in our DFT code, 3 runs (139 atoms): 21 to 34 s each on one H100.", "HSE06 in our DFT code: both charges' relaxations, the points of both curves, and the searches for lower electronic states (139 atoms): 193 s on one H100.", "HSE06 relaxation of the perfect supercell, and band edges in the primitive cell, in our DFT code (140 atoms): 13 s on one H200.", "HSE06 electron–phonon couplings with the band edges in our DFT code (139 atoms): 77 s on one H100.", "DD-r²SCAN in our DFT code: both charges' relaxations, the points of both curves, and the searches for lower electronic states (139 atoms): 206 s on one H100.", "DD-r²SCAN relaxation of the perfect supercell, and band edges in the primitive cell, in our DFT code (140 atoms): 17 s on one H200.", "HISS in our DFT code: both charges' relaxations, the points of both curves, and the searches for lower electronic states (139 atoms): 204 s on one H100.", "HISS relaxation of the perfect supercell, and band edges in the primitive cell, in our DFT code (140 atoms): 26 s on one H200.", "r²SCAN in our DFT code: both charges' relaxations, the points of both curves, and the searches for lower electronic states (139 atoms): 750 s on 32 vCPUs (AMD EPYC 9755).", "r²SCAN relaxation of the perfect supercell, and band edges in the primitive cell, in our DFT code (140 atoms): 12 s on 32 vCPUs (AMD EPYC)."]}